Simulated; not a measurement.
{"formula": "C14H26N4O8S", "space_group": "P1", "property": "effective masses", "method": {"name": "r²SCAN+rVV10 without spin–orbit coupling or phonons, as the bare bands' conductivity masses, averaged over each edge's carriers at 300 K", "program": "The DFT code and BoltzTraP2 26.3.1"}, "notes": ["A carrier's mass is the harmonic mean over directions.", "The distance to the next band is the least at one k-point, among the states within 0.1 eV of the edge.", "A density-of-states mass gives the effective density of states at 300 K, and can lie under the conductivity mass where a band isn't parabolic.", "Values are capped at 50 mₑ. A heavier mass is only rough, and the interpolation's noise can make it far too light.", "Coordinates of k are in the reciprocal axes of the conventional cell.", "The remaining notes are on the crystal's structure and ground state.", "In a crystal of molecules, the gap in r²SCAN+rVV10 was typically 35 to 45% narrower than by G₀W₀ in our tests."], "caution": "The crystal's structure or ground state is in some doubt; see the notes after the results.", "values": {"electron_mass_mₑ": 9.4, "electron_masses_by_direction_mₑ": {"at 32° from [101]": 5.3, "at 19° from [10−1]": 11, "at 12° from b": 25}, "electron_density_of_states_mass_mₑ": 8.2, "effective_density_of_conduction_states_at_300_K_per_cm3": 5.9e+20, "conduction_bottom_at": "near k = (0.05, 0.33, −0.5)", "distance_to_the_next_conduction_band_eV": 0.02, "hole_mass_mₑ": "over 50", "hole_masses_by_direction_mₑ": {"at 8° from b": 24, "at 9° from the normal to the bc plane": "over 50", "at 2° from the normal to the ab plane": "over 50"}, "hole_density_of_states_mass_mₑ": 15, "effective_density_of_valence_states_at_300_K_per_cm3": 1.5e+21, "valence_top_at": "zone-boundary point k = (0.5, −0.5, 0)", "distance_to_the_next_valence_band_eV": 0.28}, "structure": {"cell": {"a": 4.972, "b": 9.455, "c": 11.029, "alpha": 115.29, "beta": 92.39, "gamma": 97.24}, "sites": [["C", "1a", 0, 0, 0], ["C", "1a", -0.0601, 0.2407, -0.0216], ["C", "1a", 0.1417, 0.2429, 0.6252], ["C", "1a", 0.1053, 0.3651, 0.1084], ["C", "1a", 0.3865, 0.6137, 0.2019], ["C", "1a", 0.5761, 0.2113, 0.3204], ["C", "1a", 0.6834, 0.9197, 0.6487], ["C", "1a", 0.7568, 0.6382, 0.5205], ["C", "1a", 0.7518, 0.7726, 0.6607], ["C", "1a", 0.7164, 0.0961, 0.461], ["C", "1a", 0.8648, 0.1405, 0.5992], ["C", "1a", 0.7029, 0.3068, 0.9411], ["C", "1a", 0.8659, 0.8709, 0.0366], ["C", "1a", 1.0213, 0.8871, 0.1647], ["H", "1a", 0.0519, 0.6808, 0.9005], ["H", "1a", 0.121, 0.3498, 0.614], ["H", "1a", 0.2297, 0.8671, 0.1464], ["H", "1a", 0.2323, 0.278, 0.7276], ["H", "1a", 0.079, 0.2098, 0.8999], ["H", "1a", 0.2747, 0.6726, 0.2878], ["H", "1a", 0.2789, 0.1777, 0.5549], ["H", "1a", 0.4359, 0.818, 0.7861], ["H", "1a", 0.5521, 0.0929, 0.2379], ["H", "1a", 0.471, 0.6967, 0.1644], ["H", "1a", 0.3774, 0.2403, 0.3518], ["H", "1a", 0.5556, 0.606, 0.464], ["H", "1a", 0.5469, 0.5629, 0.2322], ["H", "1a", 0.6526, 0.8839, 0.0519], ["H", "1a", 0.6791, 0.2985, 0.2914], ["H", "1a", 0.73, 0.2094, 0.6696], ["H", "1a", 0.5769, 0.3466, 1.0241], ["H", "1a", 0.638, 0.0826, 1.0081], ["H", "1a", 0.8109, 0.5347, 0.5295], ["H", "1a", 0.5771, 0.2146, 0.8526], ["H", "1a", 0.9069, 0.6753, 0.4661], ["H", "1a", 0.924, 0.8011, 0.1971], ["H", "1a", 0.9549, 0.8035, 0.7171], ["H", "1a", 1.0292, 1.006, 0.2455], ["H", "1a", 0.777, 0.407, 0.9208], ["H", "1a", 1.0791, 0.9697, 0.6181], ["O", "1a", 0.1407, 0.3522, 0.2121], ["O", "1a", 0.2068, 0.4917, 0.091], ["O", "1a", 0.2421, 0.0086, 0.9778], ["O", "1a", 0.374, 0.618, 0.8836], ["O", "1a", 0.4536, 0.9568, 0.664], ["O", "1a", 0.7461, 0.2214, 0.4336], ["O", "1a", 0.6957, 0.4831, 0.72], ["O", "1a", 0.5808, 0.969, 0.3894], ["N", "1a", 0.5431, 0.7296, 0.7343], ["N", "1a", 0.8906, 0.0015, 0.6202], ["N", "1a", 0.8676, 0.7142, 0.9283], ["N", "1a", 0.8383, 0.1004, -0.0056], ["S", "1a", 0.6107, 0.6251, 0.8141]], "relaxed_in": "r²SCAN+rVV10", "starting_structure": "a measured one from the Crystallography Open Database"}, "ground_state": {"method": "r²SCAN+rVV10", "program": "dft", "energy_above_hull_meV_per_atom": 183, "magnetic_order": "none"}, "notes_on_the_results": {"notes": ["Holes, whose edge lies at the zone-boundary point k = (0.5, −0.5, 0): 24.2 mₑ at 8° from b, 67 at 9° from the normal to the bc plane and 530 at 2° from the normal to the ab plane, with a harmonic mean of 52. Their density-of-states mass, with all bands and valleys, is 15.2 mₑ. At the edge's own wavevector, the next band lies 0.38 eV lower. Among the states within 0.1 eV of the edge, that vertical distance falls to about 0.28 eV.", "The remaining notes are on the crystal's structure and ground state.", "The crystal's relaxation moved far from the starting structure.", "Its volume ends 12% smaller and its cell's c ends 11% shorter than in the measured structure from which it began. The calculation leaves out thermal and zero-point expansion."], "on_the_method": {"known_error": "We have no test on crystals of molecules or on bands as narrow as its electrons' and holes', whose masses depend strongly on the functional, and whose real carriers often hop as small polarons."}}, "run_times": {"this_property": ["r²SCAN+rVV10 single point with band energies, 5 runs (53 atoms, 24 k-points): from 13 s (bands at 1 k-point) to 1.8 min (bands at 320 k-points) on 16 vCPUs (Intel Xeon), summing to 4.9 min.", "BoltzTraP2, band interpolation and Boltzmann transport (53 atoms, 6 bands, 202 irreducible k-points): 3 s on 4 vCPUs (Intel Xeon).", "Together these used 78 vCPU-minutes."]}}